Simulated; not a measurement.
{"formula": "K4Nb2S11", "space_group": "Pca2_1", "property": "orbital make-up of the electronic states", "method": {"name": "r²SCAN+rVV10, with Löwdin's projections of the states", "program": "our DFT code", "known_error": "In our tests on 61 crystals, our DFT code and VASP agreed within 0.05 eV on a centre and 1 point on a share nine times in ten, but another choice of orbitals often changes a share by 10 to 60% of itself, and typically moves a centre by 0.1 eV, or by 0.3 for an early metal's d and 0.7 for a metal's p."}, "notes": ["Our DFT code projects the states on free atoms' orbitals, made orthogonal by Löwdin's method, and our own script averages over energy, so counts and shares are approximate.", "A shell's centre is the mean energy of the middle 80% of its filled states, over all its element's atoms, and its marks are the means around their 10% and 90% points. Its count includes its share of the bonds, so a formally empty shell has one too.", "Energies are from the valence-band top, and states are counted down to −17 eV. A shell may have gaps between its marks, so its centre is a mean and needn't be a level. Weight in a distant band can pull a mark far out, and the centre too.", "The shares of the highest filled and the lowest empty state are means over any states that are degenerate with them. Those within 0.3 eV can differ, since a flatter band nearby can outweigh that state.", "The rest of the states lies in shells that aren't named, such as most elements' outer s, or in no orbital, as between the atoms. Most metals' empty p shells aren't projected on, so their neighbours' counts and shares take in part of that weight.", "The remaining notes are on the crystal's structure and ground state.", "The gap in r²SCAN+rVV10 is typically 20 to 30% too narrow, by our tests."], "values": {"filled_shells": {"K 3p": {"electrons_per_atom": 6.0, "centre_eV": -13.28, "lower_mark_eV": -13.8, "upper_mark_eV": -13.1}, "Nb 4d": {"electrons_per_atom": 3.9, "centre_eV": null, "lower_mark_eV": null, "upper_mark_eV": -1.5}, "S 3p": {"electrons_per_atom": 4.5, "centre_eV": -2.69, "lower_mark_eV": -5.5, "upper_mark_eV": -0.4}}, "shares_within_0.3_eV_of_the_valence_band_top_percent": {"S 3p": 95, "Nb 4d": 2, "the rest": 3}, "shares_within_0.3_eV_of_the_conduction_band_bottom_percent": {"Nb 4d": 54, "S 3p": 34, "the rest": 12}, "shares_of_the_highest_filled_state_percent": {"S 3p": 95, "Nb 4d": 2, "the rest": 3}, "shares_of_the_lowest_empty_state_percent": {"Nb 4d": 55, "S 3p": 30, "the rest": 15}}, "structure": {"cell": {"a": 13.093, "b": 7.417, "c": 17.83}, "sites": [["K", "4a", 0.038, 0.2102, 0], ["K", "4a", 0.0853, 0.1824, 0.2973], ["K", "4a", 0.2121, 0.8024, 0.1504], ["K", "4a", 0.226, 0.6494, 0.8983], ["Nb", "4a", 0.0635, 0.259, 0.7453], ["Nb", "4a", 0.1211, 0.2046, 0.5562], ["S", "4a", 0.0192, 0.4737, 0.6432], ["S", "4a", 0.0221, 0.0237, 0.6498], ["S", "4a", 0.0478, 0.7609, 1.0016], ["S", "4a", 0.0608, 0.4025, 0.4502], ["S", "4a", 0.0836, 0.7463, 0.309], ["S", "4a", 0.1023, 0.5817, 0.7313], ["S", "4a", 0.1636, 0.0113, 0.8003], ["S", "4a", 0.184, 0.2559, 0.8538], ["S", "4a", 0.1904, 0.9745, 0.493], ["S", "4a", 0.2355, 0.415, 0.0725], ["S", "4a", 0.2473, 0.2347, 0.6604]], "relaxed_in": "r²SCAN+rVV10", "starting_structure": "a measured one from the Crystallography Open Database"}, "ground_state": {"method": "r²SCAN+rVV10", "program": "our DFT code", "energy_above_hull_meV_per_atom": 0, "magnetic_order": "none"}, "notes_on_the_results": {"notes": ["Part of Nb 4d lies far down, among the s bands, which pull its lower mark down to −9.9 eV, and can pull its centre too, which comes out at −3.42 eV, so neither is given as a value.", "The highest energy at which K 3p holds most of the states is −13.01 eV, and the next band begins 1.10 eV above that."]}, "run_times": {"this_property": ["Our DFT code, r²SCAN+rVV10 single point with density of states (68 atoms, 36 k-points, 160-point k-mesh for the density of states): 18 min on 16 vCPUs (AMD EPYC)."]}}